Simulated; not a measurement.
{"formula": "K2Li2PaSe4", "space_group": "C2/m", "property": "effective masses", "method": {"name": "r²SCAN+rVV10 without spin–orbit coupling or phonons, as the bare bands' conductivity masses, averaged over each edge's carriers at 300 K", "program": "The DFT code and BoltzTraP2 26.3.1"}, "notes": ["A carrier's mass is the harmonic mean over directions.", "The distance to the next band is the least at one k-point, among the states within 0.1 eV of the edge.", "The masses are averaged over magnetic domains.", "The moments are held in their order, which a real crystal may have lost at 300 K. Another order, even of nearly the same energy, can halve or double a heavy mass.", "Values are capped at 50 mₑ. A heavier mass is only rough, and the interpolation's noise can make it far too light.", "In reality an actinide's 5f bands are much changed by spin–orbit coupling and by correlation, which are left out, so the figures for any edge that is made of them are only a rough guide.", "The remaining notes are on the crystal's structure and ground state.", "Few compounds of Pa have been made, so a missing competing phase is likelier than usual.", "A partly filled 5f shell has several states in r²SCAN, and a calculation can end in one that is up to 0.1 eV per atom above the lowest, with another gap and another ranking of the magnetic orders.", "r²SCAN puts the filled 5f levels of protactinium too high and the empty ones too low, so the real gap may be much wider than r²SCAN's.", "With spin–orbit coupling a gap in r²SCAN+rVV10 is usually too narrow, so it needn't be nearer the real one than the gap without.", "r²SCAN+rVV10 can choose the wrong magnetic order, or give one to a crystal that really has none."], "caution": "Some of these results are doubtful; see the notes after them.", "values": {"electron_mass_mₑ": 6.9, "electron_masses_by_direction_mₑ": {"along b": 2.6, "at 6° from c": 25, "at 6° from the normal to the bc plane": "over 50"}, "electron_density_of_states_mass_mₑ": 10, "effective_density_of_conduction_states_at_300_K_per_cm3": 7.9e+20, "distance_to_the_next_conduction_band_of_its_spin_eV": 0.13, "hole_mass_mₑ": "over 50", "hole_masses_by_direction_mₑ": {"along b": "over 50", "at 10° from a": "over 50", "at 10° from the normal to the ab plane": "over 50"}, "hole_density_of_states_mass_mₑ": 25, "effective_density_of_valence_states_at_300_K_per_cm3": 3.1e+21, "distance_to_the_next_valence_band_of_its_spin_eV": 1.68}, "structure": {"cell": {"a": 15.361, "b": 4.246, "c": 7.719, "beta": 110.54}, "sites": [["K", "4i", 0.1384, 0, 0.5634], ["Li", "4i", 0.3169, 0, 0.0101], ["Pa", "2a", 0, 0, 0], ["Se", "4i", 0.1979, 0, 0.1778], ["Se", "4i", 0.4833, 0, 0.2401]], "relaxed_in": "r²SCAN+rVV10", "starting_structure": "a calculated one from the Alexandria database"}, "ground_state": {"method": "r²SCAN+rVV10", "program": "dft", "energy_above_hull_meV_per_atom": 3, "magnetic_order": "antiferromagnetic"}, "notes_on_the_results": {"notes": ["Electrons: 2.57 mₑ along b, 25.3 at 6° from c and 120 at 6° from the normal to the bc plane, with a harmonic mean of 6.86. Their density-of-states mass, with all bands and valleys, is 10.0 mₑ. At the edge's own wavevector, the next band of its spin lies 0.35 eV higher. Among the states within 0.1 eV of the edge, that vertical distance falls to about 0.13 eV.", "Holes: 260 mₑ along b, 730 at 10° from a and 3100 at 10° from the normal to the ab plane, with a harmonic mean of 530. Their density-of-states mass, with all bands and valleys, is 25.1 mₑ. At the edge's own wavevector, the next band of its spin lies 1.85 eV lower. Among the states within 0.1 eV of the edge, that vertical distance falls to about 1.68 eV.", "The gap of these bands, 0.86 eV, is well under HSE06's, 2.24, so their edges may be other states than the real ones, or have other shapes.", "The magnetic cell is twice as large as the crystal's primitive cell. That folds the bands, so the next band can be the same one, brought from another wavevector.", "The remaining notes are on the crystal's structure and ground state.", "The ground state's moments on protactinium are the spins alone, without the orbital moments that spin–orbit coupling brings. The real moments on protactinium, and their order, may be quite different, or they may vanish."], "on_the_method": {"known_error": "We have no test on magnets or on bands as narrow as its electrons' and holes', whose masses depend strongly on the functional, and whose real carriers often hop as small polarons."}}, "run_times": {"this_property": ["r²SCAN+rVV10 single point with band energies, 6 runs (18 atoms, 100 k-points, spin-polarised): from 34 s (bands at 2 k-points) to 2.1 min (bands at 300 k-points) on 16 vCPUs (Intel Xeon), summing to 9.8 min.", "BoltzTraP2, band interpolation and Boltzmann transport (18 atoms, 10 bands, 423 irreducible k-points): 10 s on 4 vCPUs (AMD EPYC).", "Together these used 2.6 vCPU-hours."]}}